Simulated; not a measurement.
{"series": "Capture at the (+2/+1) level of defects on a site of O in Hf₀.₅Zr₀.₅O₂ in hafnia's polar orthorhombic form, with Hf and Zr in alternate (001) planes", "what_changes": "the atom that is put in", "about": "These values are gathered from the members' own records, and the series may have further members that aren't given here. A pair of members is compared in the methods that have both. The methods disagree on it if two put it in opposite orders, each by more than any stated margin, and it's otherwise too close to tell if one is within that margin. Signs are counted likewise. A percentage is null where the mean size is within the margin. Agreement between methods doesn't show that they're right.", "quantities": [{"quantity": "the level above the valence band, in eV", "methods_and_checks": ["DFT, in supercells of 120 to 224 sites, with the screened hybrid HSE06, r²SCAN with 1/ε∞ of exact exchange (DD-r²SCAN), the middle-range hybrid HISS and plain r²SCAN. Each has its own band edges and its own curves, along the line between the two charges' minima. A small v is a vacancy. HSE06's levels passed their lab check, missing 55 measured ones, mostly in Si, Ge and GaN, by 0.13 eV on average (10% of the gap), while HISS's and r²SCAN's failed it. HSE06's differences within a host missed by 0.14 eV, nearly their own mean size, its only three in oxides were about 0.4 eV too shallow, and no gate oxide or silicon nitride was checked."], "members": [{"member": "v_O", "note": "It lies on site 2 of O's 4 kinds (2 Hf and 1 Zr at a mean 2.11 Å in the crystal).", "HSE06": 3.76, "DD-r²SCAN": 4.1, "HISS": 4.39, "r²SCAN": 2.95}, {"member": "S_O", "note": "It lies on site 2 of O's 4 kinds (2 Hf and 1 Zr at a mean 2.11 Å in the crystal). +1 is never the stable charge. Its own record has further notes.", "HSE06": 2.44, "DD-r²SCAN": 2.66, "HISS": 3.02, "r²SCAN": 1.42}], "agreement": {"margin": 0.03, "all methods": {"on_each_member's_sign": {"agree": 2, "disagree": 0}, "on_each_pair's_order": {"agree": 1, "disagree": 0}}, "DD-r²SCAN against HSE06": {"on_each_member's_sign": {"agree": 2, "disagree": 0}, "on_each_pair's_order": {"agree": 1, "disagree": 0}, "mean_absolute_difference_as_percent_of_the_mean_size": 9.0, "mean_absolute_difference_in_changes_between_members_as_percent_of_their_mean_size": 9.1}, "HISS against HSE06": {"on_each_member's_sign": {"agree": 2, "disagree": 0}, "on_each_pair's_order": {"agree": 1, "disagree": 0}, "mean_difference": 0.605, "mean_absolute_difference_as_percent_of_the_mean_size": 19.5, "mean_absolute_difference_in_changes_between_members_as_percent_of_their_mean_size": 3.8}, "r²SCAN against HSE06": {"on_each_member's_sign": {"agree": 2, "disagree": 0}, "on_each_pair's_order": {"agree": 1, "disagree": 0}, "mean_difference": -0.915, "mean_absolute_difference_as_percent_of_the_mean_size": 29.5, "mean_absolute_difference_in_changes_between_members_as_percent_of_their_mean_size": 15.9}}}, {"quantity": "the mean of the two charges' relaxation energies, in eV", "methods_and_checks": ["DFT, in supercells of 120 to 224 sites, with the screened hybrid HSE06, r²SCAN with 1/ε∞ of exact exchange (DD-r²SCAN), the middle-range hybrid HISS and plain r²SCAN. Each has its own band edges and its own curves, along the line between the two charges' minima. A small v is a vacancy. These missed their lab check: 20 in HSE06, mostly in GaN, were too large by 0.17 eV on average (53% of their mean), as an offset and not a factor, though changes within a host were good to 28%."], "members": [{"member": "v_O", "note": "It lies on site 2 of O's 4 kinds (2 Hf and 1 Zr at a mean 2.11 Å in the crystal).", "HSE06": 1.17, "DD-r²SCAN": 1.21, "HISS": 1.27, "r²SCAN": 1.09}, {"member": "S_O", "note": "It lies on site 2 of O's 4 kinds (2 Hf and 1 Zr at a mean 2.11 Å in the crystal). +1 is never the stable charge. Its own record has further notes.", "HSE06": 2.7, "DD-r²SCAN": 2.81, "HISS": 3.08, "r²SCAN": 2.34}], "agreement": {"margin": 0.03, "all methods": {"on_each_member's_sign": {"agree": 2, "disagree": 0}, "on_each_pair's_order": {"agree": 1, "disagree": 0}}, "DD-r²SCAN against HSE06": {"on_each_member's_sign": {"agree": 2, "disagree": 0}, "on_each_pair's_order": {"agree": 1, "disagree": 0}, "mean_difference": 0.075, "mean_absolute_difference_as_percent_of_the_mean_size": 3.9, "mean_absolute_difference_in_changes_between_members_as_percent_of_their_mean_size": 4.6}, "HISS against HSE06": {"on_each_member's_sign": {"agree": 2, "disagree": 0}, "on_each_pair's_order": {"agree": 1, "disagree": 0}, "mean_difference": 0.24, "mean_absolute_difference_as_percent_of_the_mean_size": 12.4, "mean_absolute_difference_in_changes_between_members_as_percent_of_their_mean_size": 18.3}, "r²SCAN against HSE06": {"on_each_member's_sign": {"agree": 2, "disagree": 0}, "on_each_pair's_order": {"agree": 1, "disagree": 0}, "mean_difference": -0.22, "mean_absolute_difference_as_percent_of_the_mean_size": 11.4, "mean_absolute_difference_in_changes_between_members_as_percent_of_their_mean_size": 18.3}}}, {"quantity": "the classical barrier to capturing an electron, in eV, where the level is in the gap and the curves give one under 2.5", "methods_and_checks": ["DFT, in supercells of 120 to 224 sites, with the screened hybrid HSE06, r²SCAN with 1/ε∞ of exact exchange (DD-r²SCAN), the middle-range hybrid HISS and plain r²SCAN. Each has its own band edges and its own curves, along the line between the two charges' minima. A small v is a vacancy. These missed their lab check: half of 16 in HSE06 were 0.12 to 2.3 eV where the measured activation energy is under 0.09, so a high one doesn't show that the real capture is slow."], "members": [{"member": "v_O", "note": "It lies on site 2 of O's 4 kinds (2 Hf and 1 Zr at a mean 2.11 Å in the crystal). HSE06's, DD-r²SCAN's and r²SCAN's rest on an extended curve.", "r²SCAN": 0.05}, {"member": "S_O", "note": "It lies on site 2 of O's 4 kinds (2 Hf and 1 Zr at a mean 2.11 Å in the crystal). +1 is never the stable charge. Its own record has further notes. HSE06's, HISS's and r²SCAN's rest on an extended curve.", "HSE06": 0.02, "HISS": 0.02, "r²SCAN": 0.01}]}, {"quantity": "the classical barrier to capturing a hole, in eV, where the level is in the gap and the curves give one under 2.5", "methods_and_checks": ["DFT, in supercells of 120 to 224 sites, with the screened hybrid HSE06, r²SCAN with 1/ε∞ of exact exchange (DD-r²SCAN), the middle-range hybrid HISS and plain r²SCAN. Each has its own band edges and its own curves, along the line between the two charges' minima. A small v is a vacancy. These missed their lab check: half of 16 in HSE06 were 0.12 to 2.3 eV where the measured activation energy is under 0.09, so a high one doesn't show that the real capture is slow."], "members": [{"member": "v_O", "note": "It lies on site 2 of O's 4 kinds (2 Hf and 1 Zr at a mean 2.11 Å in the crystal)."}, {"member": "S_O", "note": "It lies on site 2 of O's 4 kinds (2 Hf and 1 Zr at a mean 2.11 Å in the crystal). +1 is never the stable charge. Its own record has further notes.", "HSE06": 0.01, "DD-r²SCAN": 0.0, "HISS": 0.0}]}]}